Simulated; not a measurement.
{"formula": "CuCl", "space_group": "F-43m", "property": "the band gap as a Kohn–Sham gap plus an explicit derivative discontinuity", "method": {"name": "the GLLB-SC potential, starting from the crystal as relaxed in r²SCAN", "program": "GPAW 26.7.0", "run_in": "GLLB-SC", "in_general": "Kuisma and colleagues' potential (2010) models exact exchange, and jumps when an electron is added. It runs self-consistently on the ground state's structure, in any antiferromagnetic order, without spin–orbit coupling. Against measured gaps (Tran and Blaha's list, 2017), at measured cells, ours err by 0.35 eV without bias for 29 common s–p semiconductors. They average 0.8 eV too high for 19 wide-gap insulators, and 0.9 too low for four copper(I) compounds. GPAW gives the levels and the discontinuity, and our own scripts find the band edges. Any check in JDFTx uses pseudopotentials from an atomic solver of our own, since it can't read GPAW's files."}, "values": {"band_gap_in_GLLB-SC_in_eV": 2.54, "excess_of_the_least_direct_gap_over_the_band_gap_in_GLLB-SC_in_eV": 0}, "structure": {"cell": {"a": 5.357}, "sites": [["Cu", "4a", 0, 0, 0], ["Cl", "4c", 0.25, 0.25, 0.25]], "relaxed_in": "r²SCAN", "starting_structure": "a measured one from the Crystallography Open Database"}, "notes_on_the_results": {"notes": ["Band gap in GLLB-SC, by GPAW, on the structure that r²SCAN gave: 2.54 eV, direct, at Γ.", "The Kohn–Sham levels lie 1.71 eV apart, and the derivative discontinuity raises the empty ones by 0.82 eV.", "Band gap in r²SCAN itself, by our DFT code in the ground state: 0.97 eV, direct, at Γ."]}, "run_times": {"this_calculation": ["GPAW, GLLB-SC ground state and band-edge search (2 atoms, 8×8×8 k-mesh): 22 s on 16 vCPUs (AMD EPYC)."]}}